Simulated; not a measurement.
{"formula": "Cs2UNp2Se6", "space_group": "C2/m", "property": "magnetic ground state among collinear orders", "method": {"name": "r²SCAN+rVV10", "program": "dft", "known_error": "On compounds of Ce, Yb and the actinides in our tests, it told rightly whether a magnet has a net moment or is an antiferromagnet in 29 of 41, and gave moments to 30 of 43 that have no magnetic order."}, "notes": ["The moments are spins alone, and a site's is that within a sphere whose radius is about 0.4 of its atom's shortest bond.", "The values with spin–orbit coupling rest on a further run, with no atom moved and the spins started along c. All the others leave it out. A small change in an actinide's spin doesn't show that the coupling matters little.", "A partly filled 5f shell has several states in r²SCAN, and a calculation can end in one that is up to 0.1 eV per atom above the lowest, with another gap and another ranking of the magnetic orders.", "The moments on uranium and neptunium are the spins alone, without the orbital moment, which opposes the spin and is usually as large or larger. The real moments on uranium and neptunium, and their order, may be quite different, or they may vanish.", "The fillings of the 5f orbitals in these states weren't compared, so some of the difference between them may not be a coupling of the spins.", "r²SCAN puts the filled 5f levels of uranium and neptunium too high and the empty ones too low, so the real gap may be much wider than r²SCAN's."], "caution": "Some of these results are doubtful; see the notes after them.", "values": {"magnetic_order": "antiferromagnetic", "kind_of_order_is_decided_in_this_method": true, "net_moment_μB_per_formula_unit": 0.0, "site_moments_μB": {"U": [2.03, -2.03], "Np": [3.67, -3.67]}, "with_spin_orbit": {"sizes_of_spin_moments_μB": {"U": 1.91, "Np": 3.52}}, "without_it_on_the_same_k_points": {"sizes_of_spin_moments_μB": {"U": 2.05, "Np": 3.67}}, "list_of_orders": [{"order": "the ground state's order (spins opposed in all of the Np–Np pairs at 4.20 Å, 2/3 of the Np–U pairs at 4.24 Å and half at 8.79 Å)", "energy_meV_per_magnetic_atom": -87}, {"order": "spins opposed in all of the Np–Np pairs at 4.20 Å, half of the Np–U pairs at 4.24 Å and half at 8.79 Å", "energy_meV_per_magnetic_atom": -78}, {"order": "spins opposed in all of the Np–Np pairs at 4.20 Å, 1/3 of the Np–U pairs at 4.24 Å and half at 8.79 Å", "energy_meV_per_magnetic_atom": -73}, {"order": "parallel spins", "energy_meV_per_magnetic_atom": 0}, {"order": "Np opposed to U (spins opposed in none of the Np–Np pairs at 4.20 Å, all of the Np–U pairs at 4.24 Å and all at 8.79 Å)", "energy_meV_per_magnetic_atom": 86}]}, "structure": {"cell": {"a": 7.392, "b": 12.744, "c": 8.792, "beta": 106.38}, "sites": [["Cs", "4g", 0, 0.1689, 0], ["U", "2c", 0, 0, 0.5], ["Np", "4h", 0, 0.3336, 0.5], ["Se", "4i", 0.2625, 0, 0.3154], ["Se", "8j", 0.2261, 0.1624, 0.6852]], "relaxed_in": "r²SCAN+rVV10", "starting_structure": "a calculated one from the Alexandria database"}, "ground_state": {"method": "r²SCAN+rVV10", "program": "dft", "energy_above_hull_meV_per_atom": 0}, "notes_on_the_results": {"notes": ["By their coarse meshes of k-points, the list's energies can be several meV off.", "Spins are opposed in all of the Np–Np pairs at 4.24 Å and in 2/3 of the Np–U pairs at 4.26 Å. The spins form alternating (110) layers, 2.1 Å apart.", "This is the lowest state found from 12 collinear starts. The list's distances and energies, per U or Np atom, are from rougher runs with fewer k-points, on the structure relaxed from parallel spins. With the two compared states relaxed and with the full k-points, this state lies 95 meV per U or Np atom below parallel spins. The list leaves out further states, from −62 up. In the list, the states at 0 and +86 are metals.", "In its magnetic order, a distortion strains the crystal by up to 0.4%, which is averaged out in the structure that is given.", "The ground state's band edges weren't searched for again with spin–orbit coupling, so its gap with that may be too wide."]}}